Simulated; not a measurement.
{"subject": "A step of wet etching: the Si–Si bond of SiH₃–SiH₃, attacked in water by H₂O₂, as an oxidant, with 4 further water molecules", "context": "The cluster is a free molecule that stands for one site of silicon, with no lattice to hold it. The etchant is met in peroxide baths. Clusters and etchants are crossed systematically, so this needn't be a workable etch, and one step's rate isn't a film's etch rate.", "cluster_smiles": "[SiH3:1][SiH3:2]", "etchant_smiles": "[OH:3][OH:4]", "numbered_atoms": "1 is the centre, 2 leaves it, and 3 or an atom like it attacks, and parts from 4. Protons on N, O, S and halogens are free to move, so the names are of the starting forms.", "total_charge": 0, "method": {"search": "A learned potential (OrbMol-v2), with a correction for the solvent that we fitted to DFT, searched at random for the complexes, intermediates and saddles, with protons passing directly or by way of the other molecules. It kept only paths on which the named etchant breaks the named bond, though a water may bind the centre too, and which leave the cluster's other bonds whole. So an attack by another of the molecules, on another bond or on a capping group may be faster. Most of that search ran on a quicker network that we taught to copy the potential, which then refined the lowest. All structures are closed shells, so no path by way of radicals, or of the solid's own electrons and holes, was searched.", "structures_and_vibrations": "B3LYP-D4 in PySCF, in a C-PCM continuum of water with SMD's radii (but at least 2 Å for metals), then converged the lowest candidates, followed each saddle downhill to both its ends by relaxations in short steps, and gave the vibrations, by differences of its forces. Its basis is def2-SVP on H to F, and def2-TZVP on heavier atoms without the main groups' f functions, with diffuse functions on N, chalcogens and halogens. Every structure, vibration and energy here is from DFT or beyond. ", "energies": "Final energies are single points by PySCF, in the def2-TZVPD basis with density fitting, in SMD's continuum of water at 25 °C, with SMD18's radii for Br and I and at least 2 Å for each metal. Elements past Kr have def2's scalar-relativistic core potentials, and there is no other relativity, no spin–orbit coupling and no counterpoise correction. The second continuum is C-PCM, with 1.2 times the van der Waals radii (1.32 Å for H, and at least 2.4 Å for metals) and no surface tensions. The values in a vacuum are on the same structures. There most ions with two or more negative charges don't bind their last electrons, which only the basis holds in. CCSD(T) is a composite estimate of its basis limit in a vacuum, with ωB97M-V's solvation energy added: Hartree–Fock in quadruple zeta, MP2's correlation extrapolated from triple and quadruple zeta (both by PySCF), and Psi4's DLPNO-CCSD(T) less its local MP2 in triple zeta, with its normal cut-offs, but for a tight one on pairs and looser ones on triples. The bases are jun-cc-pV(n+d)Z for H, B to F and Al to Cl, cc-pwCVnZ for the d block, and aug-cc-pwCVnZ less its highest diffuse shell for the heavier p block, with core potentials from Cu on. The d block's outer cores and the heavier p block's d shells are correlated, and other cores are frozen. On 14 small reactions of ours, the local approximation was 0.014 eV (0.6% of their mean size) from canonical CCSD(T) on average, and at most 0.04 eV (3%), and bound every complex a little too weakly.", "charges_and_bond_orders": "Charges, Wiberg's bond orders (both in intrinsic atomic orbitals) and frontier levels are ωB97M-V's in SMD. Atoms are numbered by their lines in that point's own structure, and angles are in degrees.", "free_energies": "A free energy adds to each method's energy the zero-point and thermal terms of a rigid rotor and harmonic oscillator, with Grimme's free-rotor entropy for soft modes, at 1 mol/L. Each state is the lowest arrangement that was found for it, with no symmetry number or entropy of conformers, so values are for one bond. Changes of conformer and of hydrogen bonds, the moves of protons away from an intermediate's centre or within the reactants' and products' complexes, and a metal's uptake of water are all taken to be fast.", "barriers_and_rates": "The barrier is the largest rise in free energy along the path, from the separate reactants, their complex, or any intermediate that is reached before that rise's top. B3LYP-D4, with estimated thermal terms, judges which minima off the path are so reached. But where such a minimum seemed deep enough to raise the barrier, and its way in lay within about 30 kJ/mol of that top, ωB97M-V at 25 °C settles it for all methods. Every method's barrier is along the path that is lowest by ωB97M-V, which needn't be its own lowest. Rates are Eyring's, with no tunnelling or recrossing. The continuum is that of pure water at 25 °C at every temperature, which is a rough stand-in for a hot or concentrated bath, and its own entropy is counted in the energy. Bringing molecules together costs a gas's entropy here, so a barrier from the separate reactants probably grows too fast with temperature, by roughly 15 kJ/mol in 100 K, and these rates give no reliable activation energy."}, "known_errors": "These calculations missed their check against measurements, in every method. On 31 measured rates of molecules in water, ωB97M-V's barriers are 13 kJ/mol (17%) off on average, which is over a hundredfold in rate. It orders 49 of 53 clearly different pairs of molecules' rates rightly, but its differences are about as far off as the measured ones are large. Against 19 etch rates of Si, Ge and their compounds, each taken as one site's barrier, it's 27 kJ/mol (30%) off, and orders only 16 of 21 clear pairs rightly, so it doesn't predict selectivities. Its 22 activation energies are 30 kJ/mol (51%) too low on average. No molecule tested an oxidation, fluoride's attack on Si, or any bond of Si or Ge but Si–O, and nothing tested HfO₂, ZrO₂, a low-k film or any III–V compound but AlN. For Si–Si and Si–H bonds, ωB97M-V's barriers are 4 kJ/mol (5%) off on average against five etch rates of silicon, in baths with no oxidant. In our oxidations by peroxides, ωB97M-V is on average 14 kJ/mol (about 12% of the barrier) above CCSD(T) at 100 highest saddles whose O–O is over 1.7 Å, by up to 49, but on average level with it at 292 shorter ones. So a barrier with a long O–O is probably too high, and its choice between two mechanisms with unlike O–O lengths is unreliable. The products' complex is the lowest oxidised form that was found, which may lie further steps beyond the last saddle. In our own tests, three new searches in place of the one, with an earlier and less thorough way of following them up, moved 102 barriers by 4 kJ/mol (6%) on average, 13 of them by over 10, and by at most 26. Converging and vibrating the structures again in a triple-zeta basis on every atom moved 21 smaller cases' barriers by 1.2 kJ/mol (1.4%) on average, and by at most 4. The forces leave out the grid's response. Adding it, on a finer grid, moved 34 structures' free energies by 0.3 kJ/mol on average (0.4% of a typical barrier), and by at most 3.", "separate_reactants": {"about": "The zero of every level is the cluster alone at 1 mol/L, and the etchant together with its waters at 1 mol/L, each in the continuum.", "cluster": {"centre": "Si1", "centre's_charge": 0.39, "centre's_neighbours": [{"atoms": "Si1–Si2", "group": "SiH₃, which leaves", "length_ang": 2.348, "bond_order": 1.01, "charge": 0.39}, {"atoms": "Si1–H3", "group": "H", "length_ang": 1.487, "bond_order": 0.96, "charge": -0.13, "angle_from_the_leaving_atom": 110}, {"atoms": "Si1–H4", "group": "H", "length_ang": 1.487, "bond_order": 0.96, "charge": -0.13, "angle_from_the_leaving_atom": 110}, {"atoms": "Si1–H5", "group": "H", "length_ang": 1.487, "bond_order": 0.96, "charge": -0.13, "angle_from_the_leaving_atom": 110}], "highest_filled_eV": -10.248, "lowest_empty_eV": 1.155}, "etchant_with_its_waters": {"molecules": "H₂O₂ + 4 H₂O", "highest_filled_eV": -10.653}}, "mechanism": "oxidation in several steps", "lowest_path_found": [{"point": "the reactants' complex", "molecules": "Si₂H₆ + H₂O₂ + 4 H₂O", "free_energy_at_25_C_kJ_per_mol": {"ωB97M-V": 28.4, "PBE0-D3(BJ)": 28.7, "r²SCAN-D4": 28.5, "LC-ωPBE-D3(BJ)": 29.2, "CCSD(T)": 31.1, "ωB97M-V in C-PCM": 32.5}, "energy_without_thermal_terms_by_ωB97M-V_kJ_per_mol": -15.7, "centre": "Si1", "centre's_charge": 0.39, "centre's_neighbours": [{"atoms": "Si1–Si2", "group": "SiH₃, which leaves", "length_ang": 2.35, "bond_order": 1.01, "charge": 0.39}, {"atoms": "Si1–H9", "group": "H", "length_ang": 1.484, "bond_order": 0.96, "charge": -0.13, "angle_from_the_leaving_atom": 112}, {"atoms": "Si1–H10", "group": "H", "length_ang": 1.487, "bond_order": 0.96, "charge": -0.13, "angle_from_the_leaving_atom": 110}, {"atoms": "Si1–H11", "group": "H", "length_ang": 1.488, "bond_order": 0.96, "charge": -0.13, "angle_from_the_leaving_atom": 110}], "imaginary_modes_counted_as_real_per_cm": ["12i"]}, {"point": "saddle 1", "what": "Between the two ends of its descents, Si2–O4 forms, H16 moves from O4 to O7 and H22 moves from O7 to O5.", "unstable_mode_per_cm": "658i", "that_mode_mostly_changes": ["O7–H22", "O5–H22"], "free_energy_at_25_C_kJ_per_mol": {"ωB97M-V": 89.4, "PBE0-D3(BJ)": 81.0, "r²SCAN-D4": 72.7, "LC-ωPBE-D3(BJ)": 87.7, "CCSD(T)": 103.2, "ωB97M-V in C-PCM": 96.2}, "energy_without_thermal_terms_by_ωB97M-V_kJ_per_mol": 59.0, "note": "By ωB97M-V, with the thermal terms, it lies under a neighbouring minimum, and so is no barrier from that side.", "centre": "Si1", "centre's_charge": 0.34, "centre's_neighbours": [{"atoms": "Si1–Si2", "group": "SiH₃(O), which leaves", "length_ang": 2.354, "bond_order": 0.97, "charge": 0.48}, {"atoms": "Si1–H9", "group": "H", "length_ang": 1.493, "bond_order": 0.96, "charge": -0.14, "angle_from_the_leaving_atom": 108}, {"atoms": "Si1–H10", "group": "H", "length_ang": 1.488, "bond_order": 0.95, "charge": -0.15, "angle_from_the_leaving_atom": 118}, {"atoms": "Si1–H11", "group": "H", "length_ang": 1.492, "bond_order": 0.96, "charge": -0.14, "angle_from_the_leaving_atom": 109}], "other_changing_bonds": [{"atoms": "Si2–O4", "length_ang": 2.108, "bond_order": 0.25}, {"atoms": "O4–H16", "length_ang": 1.442, "bond_order": 0.24}, {"atoms": "O5–H22", "length_ang": 1.203, "bond_order": 0.43}, {"atoms": "O7–H16", "length_ang": 1.06, "bond_order": 0.6}, {"atoms": "O7–H22", "length_ang": 1.214, "bond_order": 0.42}]}, {"point": "intermediate 1", "what": "an intermediate with the bond whole", "molecules": "Si₂H₇O₂⁻ + H₃O⁺ + 3 H₂O", "free_energy_at_25_C_kJ_per_mol": {"ωB97M-V": 98.0, "PBE0-D3(BJ)": 90.8, "r²SCAN-D4": 84.4, "LC-ωPBE-D3(BJ)": 97.3, "CCSD(T)": 110.3, "ωB97M-V in C-PCM": 108.7}, "energy_without_thermal_terms_by_ωB97M-V_kJ_per_mol": 55.1, "centre": "Si1", "centre's_charge": 0.34, "centre's_neighbours": [{"atoms": "Si1–Si2", "group": "SiH₃(O), which leaves", "length_ang": 2.348, "bond_order": 0.99, "charge": 0.48}, {"atoms": "Si1–H9", "group": "H", "length_ang": 1.492, "bond_order": 0.96, "charge": -0.14, "angle_from_the_leaving_atom": 110}, {"atoms": "Si1–H10", "group": "H", "length_ang": 1.491, "bond_order": 0.96, "charge": -0.14, "angle_from_the_leaving_atom": 112}, {"atoms": "Si1–H11", "group": "H", "length_ang": 1.493, "bond_order": 0.94, "charge": -0.15, "angle_from_the_leaving_atom": 115}], "imaginary_modes_counted_as_real_per_cm": ["29i"]}, {"point": "saddle 2", "what": "Between the two ends of its descents, Si1–O4 forms, Si1–Si2 breaks, O3–O4 breaks and H18 moves from O5 to O3.", "unstable_mode_per_cm": "533i", "that_mode_mostly_changes": ["O3–O4", "Si1–O4"], "free_energy_at_25_C_kJ_per_mol": {"ωB97M-V": 126.9, "PBE0-D3(BJ)": 111.0, "r²SCAN-D4": 81.2, "LC-ωPBE-D3(BJ)": 145.2, "CCSD(T)": 128.4, "ωB97M-V in C-PCM": 133.4}, "energy_without_thermal_terms_by_ωB97M-V_kJ_per_mol": 85.4, "centre": "Si1", "centre's_charge": 0.34, "centre's_neighbours": [{"atoms": "Si1–Si2", "group": "SiH₃(O), which leaves", "length_ang": 2.442, "bond_order": 0.74, "charge": 0.63}, {"atoms": "Si1–O4", "group": "O(O)(Si)", "length_ang": 2.569, "bond_order": 0.17, "charge": -0.57, "hydrogen_bonds_accepted": 1, "angle_from_the_leaving_atom": 42}, {"atoms": "Si1–H9", "group": "H", "length_ang": 1.495, "bond_order": 0.94, "charge": -0.15, "angle_from_the_leaving_atom": 105}, {"atoms": "Si1–H10", "group": "H", "length_ang": 1.489, "bond_order": 0.94, "charge": -0.15, "angle_from_the_leaving_atom": 127}, {"atoms": "Si1–H11", "group": "H", "length_ang": 1.494, "bond_order": 0.95, "charge": -0.14, "angle_from_the_leaving_atom": 104}], "other_changing_bonds": [{"atoms": "Si2–O4", "length_ang": 1.812, "bond_order": 0.46}, {"atoms": "O3–O4", "length_ang": 1.638, "bond_order": 0.78}, {"atoms": "O3–H18", "length_ang": 1.499, "bond_order": 0.2}, {"atoms": "O5–H18", "length_ang": 1.039, "bond_order": 0.63}]}, {"point": "the products' complex", "molecules": "Si₂H₆O + 5 H₂O", "free_energy_at_25_C_kJ_per_mol": {"ωB97M-V": -478.8, "PBE0-D3(BJ)": -455.4, "r²SCAN-D4": -465.4, "LC-ωPBE-D3(BJ)": -470.5, "CCSD(T)": -485.1, "ωB97M-V in C-PCM": -477.9}, "energy_without_thermal_terms_by_ωB97M-V_kJ_per_mol": -526.0, "centre": "Si1", "centre's_charge": 1.02, "centre's_neighbours": [{"atoms": "Si1–Si2", "group": "SiH₃(O), which leaves", "length_ang": 3.12, "bond_order": 0, "charge": 1.02}, {"atoms": "Si1–O3", "group": "O(Si)", "length_ang": 1.658, "bond_order": 0.71, "charge": -1.01, "hydrogen_bonds_accepted": 1}, {"atoms": "Si1–H9", "group": "H", "length_ang": 1.483, "bond_order": 0.92, "charge": -0.17}, {"atoms": "Si1–H10", "group": "H", "length_ang": 1.478, "bond_order": 0.93, "charge": -0.16}, {"atoms": "Si1–H11", "group": "H", "length_ang": 1.482, "bond_order": 0.91, "charge": -0.17}]}], "barrier": {"at_25_C_kJ_per_mol": {"ωB97M-V": 126.9, "PBE0-D3(BJ)": 111.0, "r²SCAN-D4": 84.4, "LC-ωPBE-D3(BJ)": 145.2, "CCSD(T)": 128.4, "ωB97M-V in C-PCM": 133.4}, "range_over_the_methods_kJ_per_mol": 60.8, "that_range_as_percent_of_ωB97M-V's_barrier": 48, "by_ωB97M-V_it_runs": "from the separate reactants to saddle 2", "its_parts_by_ωB97M-V_kJ_per_mol": {"energy_in_a_vacuum": 108.6, "the_continuum": -23.2, "zero_point_energy": -3.9, "thermal_enthalpy": 0.5, "minus_T_times_entropy": 44.9}, "the_same_rise_by_the_structures'_B3LYP-D4_kJ_per_mol": 119.8}, "rates": [{"celsius": 25, "barrier_by_ωB97M-V_kJ_per_mol": 126.9, "log10_of_the_rate_per_second_with_1_mol_per_L_of_etchant": {"ωB97M-V": -9.4, "PBE0-D3(BJ)": -6.7, "r²SCAN-D4": -2.0, "LC-ωPBE-D3(BJ)": -12.6, "CCSD(T)": -9.7, "ωB97M-V in C-PCM": -10.6}, "log10_of_the_dilute_rate_constant_from_the_separate_reactants_by_ωB97M-V_L_per_mol_s": -9.4}, {"celsius": 80, "barrier_by_ωB97M-V_kJ_per_mol": 136.0, "log10_of_the_rate_per_second_with_1_mol_per_L_of_etchant": {"ωB97M-V": -7.3, "PBE0-D3(BJ)": -4.9, "r²SCAN-D4": -0.9, "LC-ωPBE-D3(BJ)": -10.0, "CCSD(T)": -7.5, "ωB97M-V in C-PCM": -8.2}}], "another_path": {"mechanism": "oxidation in several steps", "points": ["the reactants' complex", {"point": "saddle 3", "what": "Between the two ends of its descents, Si1–O3 forms.", "unstable_mode_per_cm": "65i", "that_mode_mostly_changes": ["Si1–O3"], "free_energy_at_25_C_kJ_per_mol": {"ωB97M-V": 110.6, "PBE0-D3(BJ)": 104.8, "r²SCAN-D4": 95.4, "LC-ωPBE-D3(BJ)": 112.5, "CCSD(T)": 122.5, "ωB97M-V in C-PCM": 117.6}, "energy_without_thermal_terms_by_ωB97M-V_kJ_per_mol": 57.9, "centre": "Si1", "centre's_charge": 0.45, "centre's_neighbours": [{"atoms": "Si1–Si2", "group": "SiH₃, which leaves", "length_ang": 2.348, "bond_order": 0.99, "charge": 0.36}, {"atoms": "Si1–O3", "group": "O(O)", "length_ang": 2.281, "bond_order": 0.17, "charge": -0.53, "hydrogen_bonds_accepted": 2, "angle_from_the_leaving_atom": 82}, {"atoms": "Si1–H9", "group": "H", "length_ang": 1.487, "bond_order": 0.94, "charge": -0.16, "angle_from_the_leaving_atom": 119}, {"atoms": "Si1–H10", "group": "H", "length_ang": 1.485, "bond_order": 0.94, "charge": -0.15, "angle_from_the_leaving_atom": 119}, {"atoms": "Si1–H11", "group": "H", "length_ang": 1.528, "bond_order": 0.85, "charge": -0.23, "angle_from_the_leaving_atom": 97}]}, {"point": "intermediate 2", "what": "an adduct", "molecules": "Si₂H₇O₂⁻ + H₃O⁺ + 3 H₂O", "free_energy_at_25_C_kJ_per_mol": {"ωB97M-V": 102.0, "PBE0-D3(BJ)": 95.7, "r²SCAN-D4": 86.0, "LC-ωPBE-D3(BJ)": 104.6, "CCSD(T)": 113.9, "ωB97M-V in C-PCM": 109.3}, "energy_without_thermal_terms_by_ωB97M-V_kJ_per_mol": 49.9, "centre": "Si1", "centre's_charge": 0.49, "centre's_neighbours": [{"atoms": "Si1–Si2", "group": "SiH₃, which leaves", "length_ang": 2.358, "bond_order": 0.96, "charge": 0.34}, {"atoms": "Si1–O3", "group": "O(O)", "length_ang": 2.072, "bond_order": 0.26, "charge": -0.52, "hydrogen_bonds_accepted": 2, "angle_from_the_leaving_atom": 85}, {"atoms": "Si1–H9", "group": "H", "length_ang": 1.547, "bond_order": 0.81, "charge": -0.26, "angle_from_the_leaving_atom": 92}, {"atoms": "Si1–H10", "group": "H", "length_ang": 1.491, "bond_order": 0.93, "charge": -0.17, "angle_from_the_leaving_atom": 120}, {"atoms": "Si1–H11", "group": "H", "length_ang": 1.494, "bond_order": 0.92, "charge": -0.17, "angle_from_the_leaving_atom": 121}]}, {"point": "saddle 4", "what": "Between the two ends of its descents, Si2–O3 forms, Si1–Si2 breaks, O3–O4 breaks and H21 moves from O7 to O4.", "unstable_mode_per_cm": "522i", "that_mode_mostly_changes": ["O3–O4", "Si2–O3"], "free_energy_at_25_C_kJ_per_mol": {"ωB97M-V": 127.0, "PBE0-D3(BJ)": 112.1, "r²SCAN-D4": 81.9, "LC-ωPBE-D3(BJ)": 146.2, "CCSD(T)": 127.6, "ωB97M-V in C-PCM": 134.6}, "energy_without_thermal_terms_by_ωB97M-V_kJ_per_mol": 83.6, "centre": "Si1", "centre's_charge": 0.64, "centre's_neighbours": [{"atoms": "Si1–Si2", "group": "SiH₃, which leaves", "length_ang": 2.442, "bond_order": 0.74, "charge": 0.33}, {"atoms": "Si1–O3", "group": "O(O)", "length_ang": 1.811, "bond_order": 0.45, "charge": -0.58, "hydrogen_bonds_accepted": 1, "angle_from_the_leaving_atom": 72}, {"atoms": "Si1–H9", "group": "H", "length_ang": 1.546, "bond_order": 0.78, "charge": -0.25, "angle_from_the_leaving_atom": 85}, {"atoms": "Si1–H10", "group": "H", "length_ang": 1.496, "bond_order": 0.91, "charge": -0.19, "angle_from_the_leaving_atom": 123}, {"atoms": "Si1–H11", "group": "H", "length_ang": 1.498, "bond_order": 0.91, "charge": -0.19, "angle_from_the_leaving_atom": 124}], "other_changing_bonds": [{"atoms": "Si2–O3", "length_ang": 2.562, "bond_order": 0.17}, {"atoms": "O3–O4", "length_ang": 1.633, "bond_order": 0.79}, {"atoms": "O4–H21", "length_ang": 1.486, "bond_order": 0.21}, {"atoms": "O7–H21", "length_ang": 1.043, "bond_order": 0.62}]}, "the products' complex"], "barrier_at_25_C_kJ_per_mol": {"ωB97M-V": 127.0, "PBE0-D3(BJ)": 112.1, "r²SCAN-D4": 95.4, "LC-ωPBE-D3(BJ)": 146.2, "CCSD(T)": 127.6, "ωB97M-V in C-PCM": 134.6}}, "net_reaction": {"about": "That bond's reaction with the neutral reagent, between separate molecules in the continuum with no explicit water, each at 1 mol/L but for water, which is pure. The path's own products may differ from these, as by taking up water. Against eight measured equilibria, ωB97M-V's net reactions are 28 kJ/mol (109%) too favourable for the four in which HF replaces a borate's OH, and 6 (47%) off on average for the rest.", "smiles": "OO + [SiH3][SiH3] >> O + [SiH3]O[SiH3]", "free_energy_at_25_C_kJ_per_mol": {"ωB97M-V": -502.7, "PBE0-D3(BJ)": -475.6, "r²SCAN-D4": -489.2, "LC-ωPBE-D3(BJ)": -490.9, "CCSD(T)": -512.1, "ωB97M-V in C-PCM": -504.9}, "energy_without_thermal_terms_by_ωB97M-V_kJ_per_mol": -517.6}, "starts_in_the_search": 8034, "series": ["Si–SiH₃, with H or SiH₃ on the centre, in which what changes is the number of SiH₃ groups on the centre", "Si–SiH₃, with H or OH on the centre, in which what changes is the number of OH groups on the centre", "Si–SiH₃, with H or F on the centre, in which what changes is the number of F groups on the centre", "MH₃–M′H₃, in which what changes is the elements M and M′", "Si–SiH₃, with H or NH₂ on the centre, in which what changes is the number of NH₂ groups on the centre", "SiH₃–SiH₃ with each etchant"], "structures_ang": {"the separate cluster": ["Si 0.959 0.636 -0.232", "Si -0.959 -0.636 0.233", "H 0.786 1.385 -1.506", "H 1.211 1.614 0.860", "H 2.148 -0.247 -0.360", "H -1.225 -1.594 -0.873", "H -0.777 -1.407 1.492", "H -2.143 0.249 0.387"], "the reactants' complex": ["Si -2.544 0.728 -0.786", "Si -1.268 2.561 -1.516", "O 0.877 0.016 -1.345", "O 2.060 0.309 -0.574", "O 0.990 1.203 1.688", "O 0.288 -2.314 -0.009", "O 3.008 -2.226 0.116", "O -0.506 -1.004 2.277", "H -2.012 -0.558 -1.302", "H -2.566 0.669 0.700", "H -3.947 0.870 -1.260", "H -0.126 2.832 -0.608", "H -0.759 2.344 -2.895", "H -2.129 3.777 -1.535", "H 0.571 -0.845 -0.959", "H 0.394 1.944 1.500", "H 0.396 0.450 1.944", "H 1.682 0.703 0.271", "H -0.127 -3.093 -0.408", "H 1.247 -2.528 0.100", "H 2.828 -1.280 -0.094", "H 3.408 -2.217 0.999", "H -0.315 -1.543 1.472", "H -1.452 -0.799 2.222"], "saddle 1": ["Si -2.478 0.901 -1.279", "Si -1.810 -0.200 0.692", "O -0.032 -2.506 0.094", "O -0.741 -1.453 -0.624", "O 2.504 0.493 -0.064", "O 1.237 2.670 0.847", "O 1.107 -0.311 -1.863", "O 2.039 -1.505 1.607", "H -2.064 2.332 -1.183", "H -1.968 0.386 -2.580", "H -3.967 0.897 -1.360", "H -2.429 -1.487 1.126", "H -2.658 0.727 1.589", "H -0.488 0.123 1.296", "H -0.753 -2.993 0.532", "H 0.321 -0.822 -1.369", "H 2.055 1.317 0.281", "H 2.384 -0.213 0.643", "H 0.418 2.356 1.263", "H 0.938 3.235 0.117", "H 1.582 -0.960 -2.406", "H 1.840 0.099 -0.986", "H 1.720 -1.209 2.474", "H 1.243 -1.877 1.153"], "intermediate 1": ["Si 1.344 -1.418 2.459", "Si 0.547 0.701 1.836", "O -1.986 -0.933 1.571", "O -0.984 -0.270 0.758", "O -0.551 0.295 -2.733", "O 1.613 1.706 -2.447", "O -2.143 1.289 -1.015", "O -0.209 -1.752 -1.262", "H 2.549 -1.764 1.648", "H 1.769 -1.457 3.888", "H 0.369 -2.533 2.267", "H -0.568 1.291 2.627", "H 1.696 1.487 2.496", "H 0.797 1.167 0.438", "H -1.562 -1.783 1.790", "H -1.789 0.716 -0.262", "H -0.344 -0.587 -2.229", "H 0.289 0.865 -2.669", "H 1.579 2.584 -2.860", "H 1.677 1.881 -1.492", "H -3.070 1.030 -1.135", "H -1.254 0.753 -2.123", "H -0.484 -1.263 -0.421", "H 0.716 -2.009 -1.129"], "saddle 2": ["Si -2.406 0.988 -2.004", "Si -0.092 0.251 -1.746", "O -0.402 -1.987 0.184", "O -1.111 -0.767 -0.646", "O 1.557 -1.162 1.566", "O -1.870 0.593 1.619", "O 3.494 -0.240 0.093", "O 0.487 0.730 2.893", "H -2.342 2.479 -1.919", "H -3.576 0.566 -1.184", "H -2.741 0.659 -3.422", "H 0.782 0.876 -0.709", "H 0.200 1.257 -2.882", "H 0.574 -0.928 -2.389", "H -0.145 -2.564 -0.557", "H -1.648 0.080 0.801", "H 2.306 -0.814 0.976", "H 0.785 -1.497 0.957", "H -2.535 0.061 2.082", "H -0.417 0.742 2.469", "H 3.120 0.377 -0.557", "H 3.925 -0.930 -0.437", "H 0.876 1.597 2.699", "H 1.180 -0.369 2.114"], "the products' complex": ["Si 1.026 -1.692 1.263", "Si 0.145 -2.227 -1.682", "O 0.085 -1.727 -0.102", "O -2.223 0.021 0.180", "O -1.411 1.701 2.189", "O 1.153 2.229 1.412", "O 1.337 1.647 -1.249", "O -1.276 1.387 -1.988", "H 1.432 -3.073 1.616", "H 0.210 -1.102 2.345", "H 2.232 -0.867 1.018", "H -1.201 -2.024 -2.259", "H 1.148 -1.420 -2.418", "H 0.521 -3.659 -1.735", "H -1.537 -0.671 0.171", "H -1.965 0.609 0.933", "H -0.464 1.876 1.954", "H -1.378 1.237 3.039", "H 1.259 1.976 0.459", "H 1.821 1.713 1.888", "H 1.812 0.828 -1.456", "H 0.411 1.501 -1.570", "H -1.449 0.848 -2.774", "H -1.687 0.889 -1.235"], "saddle 3": ["Si 1.254 2.113 -1.348", "Si 2.201 0.111 -2.128", "O 0.194 0.676 0.072", "O -0.716 1.420 0.940", "O -2.613 -2.078 1.073", "O 1.126 -1.066 1.817", "O -1.470 -1.022 -1.098", "O -1.261 -0.535 2.556", "H -0.160 2.427 -1.685", "H 1.745 2.679 -0.065", "H 1.961 3.047 -2.328", "H 1.854 -0.072 -3.567", "H 1.805 -1.131 -1.415", "H 3.687 0.212 -2.055", "H -1.416 1.721 0.333", "H -1.221 0.312 1.994", "H -2.256 -1.744 0.199", "H -3.564 -1.887 1.064", "H 1.833 -0.689 2.363", "H 0.926 -0.378 1.107", "H -0.938 -1.657 -1.602", "H -0.804 -0.391 -0.681", "H -1.868 -1.189 2.016", "H -0.299 -0.879 2.439"], "intermediate 2": ["Si -0.366 2.610 0.109", "Si -2.514 1.640 0.051", "O 0.307 0.651 0.163", "O 1.760 0.593 0.262", "O -0.469 -1.454 1.590", "O -0.254 -0.854 -1.955", "O 2.760 -1.956 -0.112", "O 0.356 -2.799 -0.415", "H -0.950 4.043 0.088", "H 0.437 2.734 -1.140", "H 0.383 2.754 1.394", "H -3.225 2.123 -1.169", "H -2.624 0.155 0.058", "H -3.299 2.139 1.218", "H 0.378 -0.699 -2.673", "H 1.932 0.939 1.157", "H -1.431 -1.428 1.708", "H 3.214 -2.259 0.690", "H -0.021 -0.195 -1.234", "H -0.231 -0.590 1.136", "H 2.473 -1.028 0.080", "H 1.358 -2.612 -0.295", "H 0.083 -2.121 -1.146", "H -0.057 -2.385 0.437"], "saddle 4": ["Si -0.784 2.519 -0.535", "Si -2.526 0.879 -0.045", "O 0.028 1.026 0.091", "O 1.649 1.065 0.282", "O 1.891 -2.628 -0.986", "O 0.106 -0.861 -1.943", "O 1.905 -1.281 1.188", "O -0.383 -1.877 2.272", "H -1.958 3.446 -0.929", "H -0.060 2.577 -1.842", "H -0.175 3.431 0.485", "H -3.354 0.780 -1.284", "H -2.318 -0.521 0.429", "H -3.380 1.542 0.986", "H 0.081 -0.182 -1.225", "H 1.713 1.711 1.008", "H 2.732 -2.592 -1.468", "H 1.021 -1.506 1.637", "H 0.335 -0.370 -2.746", "H 1.273 -2.015 -1.471", "H 1.831 -0.296 0.850", "H 1.963 -1.867 0.342", "H -1.093 -1.476 1.742", "H -0.496 -1.505 3.162"]}, "run_times": ["search by a learned potential (OrbMol-v2) plus a model of solvation (24 atoms): 557 s on 32 vCPUs (Intel Xeon).", "convergence of saddles, with the descents to their ends, by B3LYP-D4 in C-PCM water, in PySCF, 5 runs (24 atoms): 400 to 1,194 s each on 8 vCPUs (AMD EPYC, Intel Xeon).", "relaxation of the lowest candidates by B3LYP-D4 in C-PCM water, in PySCF, 4 runs (24 atoms): 276 to 467 s each on 8 vCPUs (AMD EPYC, Intel Xeon).", "vibrations by B3LYP-D4 in C-PCM water, in PySCF, 8 runs (24 atoms): 434 to 598 s each on 16 vCPUs (AMD EPYC, Intel Xeon).", "def2-TZVPD single points in PySCF, in four functionals in SMD water, and in ωB97M-V also in C-PCM and a vacuum, 15 runs (3 to 24 atoms): 18 to 1,067 s each on 4 vCPUs (AMD EPYC, Intel Xeon).", "search by a learned potential (OrbMol-v2) plus a model of solvation, 4 runs (3 to 9 atoms): 10 to 188 s each on 4 vCPUs (AMD EPYC, Intel Xeon).", "relaxation of the lowest candidates by B3LYP-D4 in C-PCM water, in PySCF, 5 runs (3 to 16 atoms): 16 to 161 s each on 4 vCPUs (AMD EPYC).", "vibrations by B3LYP-D4 in C-PCM water, in PySCF, 5 runs (3 to 16 atoms): 7 to 370 s each on 4 vCPUs (AMD EPYC).", "search by a learned potential (OrbMol-v2) plus a model of solvation (16 atoms): 387 s on 16 vCPUs (AMD EPYC)."]}